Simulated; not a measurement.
{"formula": "Ag2MnCr2Se6", "space_group": "C2/m", "property": "dielectric response", "method": {"name": "PBEsol+U (U = 2.8 eV on Cr and 3.9 eV on Mn) perturbation theory, at 0 K", "program": "dft", "known_error": "In our tests of PBEsol on magnetic insulators, nearly all with a U, the electronic permittivity was typically 17% above the measured one (17 crystals, whose mean errors ran from 5 to 40%), and the static one typically 15% off, mostly too high, and at worst by about 43% (19, many measured at room temperature)."}, "notes": ["The remaining notes are on the crystal's structure and ground state.", "r²SCAN can choose the wrong magnetic order, or give one to a crystal that really has none."], "caution": "The crystal's structure or ground state is in some doubt; see the notes after the results.", "structure": {"cell": {"a": 6.359, "b": 11.011, "c": 6.921, "beta": 77.66}, "sites": [["Ag", "4g", 0, 0.1407, 0], ["Mn", "2c", 0, 0, 0.5], ["Cr", "4h", 0, 0.3322, 0.5], ["Se", "4i", 0.2812, 0, 0.7033], ["Se", "8j", 0.2113, 0.1667, 0.2934]], "relaxed_in": "r²SCAN", "starting_structure": "a calculated one from the Alexandria database"}, "values": {"static_permittivity": null, "electronic_permittivity": null, "ionic_permittivity": null, "refractive_index": null, "principal_refractive_indices": null, "birefringence": null, "reflectance_below_the_gap": null, "electronic_polarisability_Å3_per_formula_unit": null, "static_permittivity_tensor": null, "electronic_permittivity_tensor": null, "born_charges_e": null, "infrared_active_frequencies_cm-1": null, "permittivity_that_each_adds": null, "other_optical_frequencies_cm-1": null, "highest_polar_longitudinal_frequency_cm-1": null}, "ground_state": {"method": "r²SCAN", "program": "dft", "energy_above_hull_meV_per_atom": 31, "magnetic_order": "antiferromagnetic"}, "notes_on_the_results": {"notes": ["No permittivity is given. In r²SCAN the gap is under 0.3 eV, so the crystal was relaxed again in PBEsol+U, with a U of 2.8 eV on Cr and 3.9 eV on Mn. These results are for that crystal, and the structure that is given is the one from which it began. The new cell is 3.5% smaller. In PBEsol+U the crystal has no gap, so it screens a steady field completely.", "The remaining notes are on the crystal's structure and ground state.", "The crystal's relaxation moved far from the starting structure.", "Calculated moments can open a gap as narrow as this crystal's in one that is really a metal, as r²SCAN's do in TaSe₂, though a real gap may also be wider."]}, "run_times": {"this_property": ["r²SCAN+U single point, 7 runs (22 atoms, spin-polarised): from 15 s (24 k-points) to 53 s (216 k-points) on 16 vCPUs, summing to 3.0 min.", "r²SCAN+U single point, 6 runs (22 atoms, 12 k-points, spin-polarised, light settings): 19 to 46 s each on 4 vCPUs, summing to 3.2 min.", "r²SCAN+U search for the lowest filling of the orbitals, 2 runs (22 atoms, 9 k-points, spin-polarised, light settings): 43 to 82 s each on 4 vCPUs (Intel Xeon).", "r²SCAN+U relaxation, 2 runs (22 atoms, 108 k-points, spin-polarised): 60 s (2 steps) and 4.2 min (9 steps) on 16 vCPUs (Intel Xeon).", "PBEsol+U single point, 12 runs (22 atoms, spin-polarised): from 13 s (12 k-points, light settings) to 82 s (24 k-points) on 4 vCPUs, summing to 7.0 min.", "PBEsol+U single point (22 atoms, 240 k-points, spin-polarised): 90 s on 16 vCPUs (Intel Xeon).", "PBEsol+U search for the lowest filling of the orbitals, 2 runs (22 atoms, 9 k-points, spin-polarised, light settings): 21 to 84 s each on 4 vCPUs.", "PBEsol+U relaxation, 2 runs (22 atoms, spin-polarised): 58 s (105 k-points, 5 steps) and 2.3 min (108 k-points, 8 steps) on 16 vCPUs (Intel Xeon).", "PBEsol+U single point with band energies (22 atoms, 240 k-points, bands at 162 k-points, spin-polarised): 88 s on 16 vCPUs (AMD EPYC).", "Together these used 4.8 vCPU-hours."]}}